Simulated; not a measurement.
{"material": "amorphous Si₈₀Sc₂₀ oxide", "family": "silicate, aluminate and oxynitride glasses", "design": {"Al": 0, "Mg": 0, "Sr": 0, "La": 0, "Y": 0, "Sc": 20, "Ta": 0, "Ti": 0, "nitrogen": 0}, "nominal_atomic_percent": {"Si": 27.59, "Sc": 6.9, "O": 65.52}, "method": "A learned potential (a NEP fitted to r²SCAN) cooled 16 melts of about 400 atoms from 4040 K at 7 K/ps in LAMMPS. Anions were kept from pairing in the melts, and any percentage of N in the name is of the anions. The densities and neighbours are the potential's, at 300 K, over the 16 that stayed amorphous. The mean coordination counts the anions around a cation, which lie within 2.75 Å of Sc and 2.1 Å of Si. The neighbours are counted in the same way. The rest are means over small cells, which the potential quenched faster. r²SCAN in the DFT code relaxed the atoms without spin, in a cell whose volume the potential had set, and HSE06 was run on the result. A gap lies between a cell's highest filled and lowest empty levels at Γ, so tail and defect states count. The formation energy is from the elements' crystals and O₂ and N₂ molecules, with no correction. The quench is many orders of magnitude faster than any real melt's, and the glass has no hydrogen or pores, so a deposited film may be denser or lighter. This composition may crystallise or unmix when it is really melted.", "check_against_measurements": {"summary": "This method's density was compared with 56 measurements on bulk silicate, aluminate and oxynitride glasses, of which 23 were new after the potential's last refit. It was 4% low on average and 11% low at worst, in the only glass with Ta, and a change between two glasses was off by 3.7% (root mean square). Only one glass had Ti, and every one with nitrogen also had Mg, Sr, Sc, Y or La. The number density is the same quantity over the known mean mass, so it has the same errors. No deposited film was compared, and nor was any gap, formation energy or coordination number.", "properties": {"density": {"bar": "met", "least_change_taken_as_resolved": "8%"}, "number density": {"bar": "met", "least_change_taken_as_resolved": "8%"}}}, "density_g_per_cm3": {"mean": 2.392, "standard_error": 0.01}, "atoms_per_nm3": {"mean": 67.54, "standard_error": 0.283}, "mean_coordination": {"mean": 4.233, "standard_error": 0.01}, "formation_energy_ev_per_atom": {"mean": -3.046, "standard_error": 0.012}, "r2scan_gap_ev": {"mean": 4.438, "standard_error": 0.114}, "hse06_gap_ev": {"mean": 5.794, "standard_error": 0.105}, "each_glass_density_g_per_cm3": [2.405, 2.354, 2.446, 2.476, 2.386, 2.325, 2.418, 2.392, 2.365, 2.373, 2.379, 2.361, 2.371, 2.373, 2.463, 2.39], "neighbours": {"Sc": {"O": {"number": 5.161, "distance_angstrom": 2.134}}, "Si": {"O": {"number": 4.001, "distance_angstrom": 1.626}}}, "small_cells": {"asked": 6, "relaxed": 6, "with_hse06": 6, "whose_relaxation_ended_early": 0, "with_crystalline_order": 0}, "run_times": ["a learned potential's quench at 7 K/ps in LAMMPS, 4 melts to a run, 4 runs (400 to 403 atoms): 4,394 to 4,517 s each on 4 vCPUs (AMD EPYC).", "a learned potential's quench of 6 small cells in LAMMPS (81 atoms): 215 s on 4 vCPUs (AMD EPYC).", "r²SCAN relaxation, 6 runs (79 to 81 atoms): 36 to 144 s each on 16 vCPUs (AMD EPYC, Intel Xeon).", "r²SCAN single point, 6 runs (79 to 81 atoms): 6 to 30 s each on 16 vCPUs (AMD EPYC, Intel Xeon).", "HSE06 single point, 6 runs (79 to 81 atoms): 28 to 114 s each on 16 vCPUs (AMD EPYC, Intel Xeon)."]}